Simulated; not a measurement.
{"formula": "ZrTeS", "space_group": "C2/m", "property": "plasma frequency and Fermi velocity", "method": {"name": "r²SCAN+rVV10", "program": "The DFT code and BoltzTraP2 26.3.1", "known_error": "In our tests on 28 metals, its plasma frequencies missed the measured ones by 13% in the median and were mostly too high, most of all in the magnets Fe and FeSn, at 1.7 and 2.6 times the measured."}, "notes": ["BoltzTraP2 interpolated the bands from 914 irreducible k-points. The sums over the Fermi surface are at 300 K, without spin–orbit coupling. The plasma frequency is Drude's, unscreened. All electrons are taken to have one mean free path λ, which isn't calculated. Correlations that make electrons heavier are left out."], "caution": "Some of these results are doubtful; see the notes after them.", "values": {"plasma_frequency_eV": 0.43, "rms_fermi_velocity_1e5_m_per_s": 2.33, "resistivity_times_mean_free_path_1e-16_ohm_m2": 737, "lowest_plasma_frequency_eV": 0.16, "highest_plasma_frequency_eV": 0.55, "resistivity_times_mean_free_path_along_best_axis_1e-16_ohm_m2": 512, "resistivity_times_mean_free_path_along_worst_axis_1e-16_ohm_m2": null}, "structure": {"cell": {"a": 14.07, "b": 3.841, "c": 6.612, "beta": 113.2}, "sites": [["Zr", "4i", 0.2499, 0, 0.2638], ["Te", "4i", 0.108, 0, 0.8016], ["S", "4i", 0.3558, 0, 0.6785]], "relaxed_in": "r²SCAN+rVV10", "starting_structure": "a calculated one from the Alexandria database"}, "ground_state": {"method": "r²SCAN+rVV10", "program": "dft", "energy_above_hull_meV_per_atom": 2, "magnetic_order": "none"}, "notes_on_the_results": {"notes": ["The plasma frequency is 0.55 eV along b, 0.46 at 4° from c and 0.16 at 4° from the normal to the bc plane, with a root mean square of 0.43. On their own k-mesh, these sums have 0.035 states per eV and atom at the Fermi level.", "The resistivity times λ is 512 × 10⁻¹⁶ Ω m² along b, 562 at 4° from c and 3000 at 4° from the normal to the bc plane, with a harmonic mean of 737. A product of over 999 isn't given as a value, since it is only rough, and the k-mesh's noise can make it far too low.", "A plasma frequency under 0.2 eV may be mostly the k-mesh's noise.", "In this method it has few carriers, whose number rests on a slight overlap of the bands, so these figures are only rough.", "The remaining notes are on the crystal's structure and ground state.", "The ground state's bands, in r²SCAN+rVV10, touch or overlap only slightly, and that functional can close a real gap."]}, "run_times": {"this_property": ["r²SCAN+rVV10 single point with band energies, 5 runs (6 atoms, 288 k-points): from 5 s (bands at 121 k-points) to 23 s (bands at 914 k-points) on 16 vCPUs, summing to 69 s.", "BoltzTraP2, band interpolation and Boltzmann transport, 3 runs (6 atoms, 4 bands): from 2 s (121 irreducible k-points) to 4 s (914 irreducible k-points) on 4 vCPUs (Intel Xeon), summing to 8 s.", "Together these used 19 vCPU-minutes."]}}